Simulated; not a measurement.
{"formula": "Ta2O5", "space_group": "C2/m", "property": "phonon spectrum", "method": {"name": "harmonic phonons by finite displacements in r²SCAN", "program": "The DFT code for the forces and phonopy 4.13 for the dynamical matrices, with our own scripts for the force constants, their interpolation and the sums", "known_error": "In our tests of r²SCAN on insulators without moments, the highest optical frequency at Γ, without any longitudinal shift, was typically 1.3% from the measured one (91 crystals) and the entropy at 298 K 1.2% (62), with nine in ten within about 6 and 4%, but one soft polar mode was 30% too low. Those tests had phonopy's usual interpolation, and not this one, which hasn't been tested against measurement. It's least sure for the softest sound waves, which it can make too stiff or too soft, and so for the displacements, above all in layers, chains or molecules."}, "notes": ["The force constants are from frozen waves at 14 distinct wavevectors, on a superlattice that is at least 10 Å across. 2 further waves were calculated apart, and the interpolation doesn't use them.", "The LO–TO splitting is from Born charges and ε∞ found by perturbation theory with r²SCAN.", "The optical frequencies at Γ are without the shift of the longitudinal modes.", "The sums over the modes are given whether or not the crystal survives to each temperature, and leave out anharmonicity and thermal expansion.", "An instability between the calculated wavevectors could be missed, as could a weak one to a uniform strain.", "The Debye temperature is that of a Debye spectrum with the same mean frequency, and can lie far from the usual one, which rests on the sound waves.", "Wavevectors q are in the reciprocal axes of the conventional cell.", "The values leave out spin–orbit coupling.", "The remaining notes are on the crystal's structure and ground state.", "The gap in r²SCAN is typically 20 to 30% too narrow, by our tests."], "caution": "The crystal's structure or ground state is in some doubt; see the notes after the results.", "values": {"has_imaginary_modes": false, "highest_frequency_cm-1": 1028, "optical_frequencies_at_gamma_cm-1": [63, 108, 112, 184, 191, 216, 218, 220, 275, 288, 323, 372, 499, 527, 571, 595, 679, 861], "highest_longitudinal_frequency_at_gamma_cm-1": 1008, "frequencies_at_zone_boundary_cm-1": {"q = (1, 0, 0)": [28, 50, 53, 90, 145, 148, 159, 187, 230, 258, 258, 260, 287, 301, 480, 526, 552, 580, 592, 679, 1006], "q = (0, 0, 1/2)": [31, 51, 106, 115, 188, 236, 250, 257, 289, 296, 302, 321, 334, 403, 428, 481, 501, 665, 687, 973, 996], "q = (1/2, 1/2, 0)": [63, 73, 91, 150, 174, 184, 208, 216, 247, 273, 329, 330, 337, 343, 401, 410, 560, 570, 694, 842, 920], "q = (1, 0, 1/2)": [67, 92, 129, 152, 189, 211, 225, 259, 283, 293, 304, 321, 378, 411, 443, 462, 501, 665, 692, 946, 1028], "q = (1/2, 1/2, 1/2)": [81, 96, 115, 153, 157, 202, 270, 275, 278, 279, 298, 378, 378, 398, 434, 434, 663, 671, 681, 973, 1001]}, "dispersion_cm-1": {"(ζ, 0, 0)": {"ζ = 0": [0, 0, 0, 63, 108, 112, 191, 216, 216, 220, 267, 275, 288, 324, 499, 527, 544, 571, 599, 679, 1008], "ζ = 1/4*": [11, 18, 42, 65, 102, 119, 187, 218, 219, 219, 266, 275, 287, 321, 496, 527, 546, 572, 598, 679, 1007], "ζ = 1/2": [19, 33, 57, 92, 96, 129, 178, 210, 224, 229, 263, 275, 287, 313, 489, 527, 549, 575, 596, 679, 1007], "ζ = 3/4*": [25, 44, 56, 91, 127, 140, 167, 197, 228, 243, 260, 271, 287, 304, 482, 526, 551, 579, 594, 679, 1006], "ζ = 1": [28, 50, 53, 90, 145, 148, 159, 187, 230, 258, 258, 260, 287, 301, 480, 526, 552, 580, 592, 679, 1006]}, "(0, ζ, 0)": {"ζ = 0": [0, 0, 0, 63, 108, 148, 184, 191, 218, 220, 275, 288, 309, 323, 372, 499, 571, 595, 679, 826, 861], "ζ = 1/4*": [61, 65, 75, 127, 150, 169, 172, 222, 247, 250, 264, 313, 328, 336, 355, 477, 588, 595, 694, 848, 882], "ζ = 1/2": [63, 73, 94, 153, 162, 194, 205, 216, 251, 273, 316, 333, 340, 349, 391, 417, 560, 570, 694, 842, 920], "ζ = 3/4*": [66, 78, 94, 140, 171, 173, 187, 201, 222, 283, 290, 296, 305, 312, 423, 453, 586, 600, 626, 792, 971], "ζ = 1": [28, 50, 53, 90, 145, 148, 159, 187, 230, 258, 258, 260, 287, 301, 480, 526, 552, 580, 592, 679, 1006]}, "(0, 0, ζ)": {"ζ = 0": [0, 0, 0, 63, 108, 112, 188, 191, 216, 220, 275, 288, 320, 366, 396, 499, 527, 571, 679, 861, 960], "ζ = 1/8*": [26, 29, 77, 110, 121, 138, 200, 209, 212, 224, 266, 290, 348, 358, 397, 496, 528, 608, 678, 872, 972], "ζ = 1/4": [30, 43, 107, 155, 176, 181, 196, 236, 245, 256, 259, 307, 346, 381, 406, 491, 515, 669, 672, 921, 981], "ζ = 3/8*": [35, 48, 109, 130, 187, 218, 240, 250, 273, 280, 289, 323, 332, 399, 419, 484, 511, 668, 682, 956, 997], "ζ = 1/2": [31, 51, 106, 115, 188, 236, 250, 257, 289, 296, 302, 321, 334, 403, 428, 481, 501, 665, 687, 973, 996]}}, "density_of_states": {"bin_width_cm-1": 100, "percent_of_modes": [8, 21, 23, 14, 10, 4, 11, 0, 2, 6, 1]}, "mean_frequency_cm-1": 369, "mean_frequency_by_element_cm-1": {"Ta": 190, "O": 440}, "debye_temperature_of_the_mean_frequency_K": 707, "widest_gap_cm-1": 0, "zero_point_energy_meV_per_atom": 68.5, "vibrational_free_energy_meV_per_atom": {"50 K": 68, "100 K": 67, "200 K": 57, "298 K": 40, "600 K": -48, "1000 K": -220}, "vibrational_entropy_J_per_K_mol_atoms": {"50 K": 1.3, "100 K": 5.1, "200 K": 13.3, "298 K": 20.2, "600 K": 35.0, "1000 K": 47.0}, "isochoric_heat_capacity_J_per_K_mol_atoms": {"50 K": 3.0, "100 K": 8.4, "200 K": 15.3, "298 K": 18.9, "600 K": 22.9, "1000 K": 24.1}, "isochoric_specific_heat_at_298_K_J_per_g_K": 0.299, "mean_on_site_force_constant_N_per_m": {"Ta": 528, "O": 243}, "rms_displacement_along_one_axis_at_298_K_Å": {"Ta": 0.057, "O": 0.09}, "rms_displacement_along_one_axis_at_0_K_Å": {"Ta": 0.026, "O": 0.059}, "rms_displacement_by_axis_at_298_K_Å": {"Ta": {"a": 0.059, "b": 0.06, "c": 0.052}, "O": {"a": 0.087, "b": 0.101, "c": 0.081}}}, "measured": ["Measured on Ta2O5 (phase not stated): heat capacity 135.1 J/(mol K) (298 K).", "Measured on Ta2O5 (phase not stated): heat capacity 135 J/(mol K) (300 K, crystalline material).", "Measured on Ta2O5 (phase not stated): standard entropy 34.2 cal/(mol K) (298 K)."], "structure": {"cell": {"a": 12.996, "b": 3.836, "c": 3.879, "beta": 90.36}, "sites": [["Ta", "4i", 0.1459, 0, 0.0296], ["O", "2a", 0, 0, 0], ["O", "4i", 0.1491, 0, 0.5081], ["O", "4i", 0.3148, 0, 0.9983]], "relaxed_in": "r²SCAN", "starting_structure": "a calculated one from the Open Quantum Materials Database"}, "ground_state": {"method": "r²SCAN", "program": "dft", "energy_above_hull_meV_per_atom": 14, "magnetic_order": "none"}, "notes_on_the_results": {"notes": ["For the interpolation, each force constant, apart from the dipoles' part, which is summed by Ewald's method, is shared among its pair's periodic images, with weights that fall as the seventh power of their distance, and the shares are then adjusted to meet Born and Huang's conditions of rotational invariance and zero stress. That leaves the modes at the superlattice's own wavevectors as they were calculated.", "Calculated apart, the lowest mode is 30 cm⁻¹ at q = (0, 0, 1/4), where the interpolation gives 37, and 36 cm⁻¹ at q = (1/2, 0, −1/8), where the interpolation gives 37.", "The zone's boundary is listed only where a wave doubles the cell. The softest mode there has 76% of its kinetic energy on Ta and 24% on O, and moves the atoms mostly along b. O moves furthest.", "The spectrum has no gap wider than 6 cm⁻¹.", "The dispersion's lines are in the reciprocal axes of the conventional cell, and run from Γ up to the wave that doubles the primitive cell. A point with * is interpolated, which is least sure for the lowest branches, and can make a real mode imaginary, or an imaginary one real. At ζ = 0 the longitudinal modes have their shift for that direction.", "The remaining notes are on the crystal's structure and ground state.", "The crystal lies 14 meV per atom above another structure of this formula, one built by analogy with a form of Nb₂O₅, in space group C2/c."]}, "run_times": {"this_property": ["r²SCAN single point, 18 runs (7 atoms): from 11 s (256 k-points) to 18 s (320 k-points) on 4 vCPUs (AMD EPYC), summing to 4.3 min.", "r²SCAN single point, 132 runs: from 8 s (14 atoms, 128 k-points) to 53 s (56 atoms, 40 k-points) on 16 vCPUs (AMD EPYC), summing to 36 min.", "r²SCAN DFPT permittivity and Born charges with their ground state (7 atoms, 100 k-points, further k-points of its own for the field's response): 12 s on 16 vCPUs (AMD EPYC).", "phonopy, phonon spectrum and thermal properties from given force constants (7 atoms): 3 s on 4 vCPUs (Intel Xeon).", "phonopy, phonon spectrum and thermal properties from given force constants (7 atoms): 23 s on 1 vCPU (Intel Xeon).", "r²SCAN single point (7 atoms, 192 k-points): 9 s on 4 vCPUs (AMD EPYC).", "phonopy, phonon density of states from given force constants (7 atoms): 10 s on 1 vCPU (Intel Xeon).", "phonopy, phonon dispersion from given force constants (7 atoms): 1 s on 1 vCPU (Intel Xeon).", "Together these used 10 vCPU-hours."]}}